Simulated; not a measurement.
{"formula": "Zr3Ir2PdZnGa2", "space_group": "Amm2", "property": "electric field gradients and quadrupole couplings", "method": {"name": "r²SCAN", "program": "our DFT code", "known_error": "These runs use's own PAW data, which differ from the ground state's."}, "notes": ["The gradients are for atoms at rest. Vzz is the tensor's principal value of largest size. A coupling is the size of eQVzz/h, for the isotope's tabulated quadrupole moment Q (Stone, IAEA, INDC(NDS)-0833, 2021). A site's number counts its element's sites in the structure's order.", "Spin–orbit coupling is left out, which can move the gradients at and beside Ir. In our tests it moved some heavy elements' by next to nothing, and Bi's in Bi₂Se₃ by over half."], "caution": "Some of these results are doubtful; see the notes after them.", "structure": {"cell": {"a": 3.369, "b": 12.574, "c": 7.282}, "sites": [["Zr", "2a", 0, 0, 0], ["Zr", "4d", 0, 0.1993, 0.3915], ["Ir", "4e", 0.5, 0.1682, 0.0927], ["Pd", "2a", 0, 0, 0.5979], ["Zn", "2b", 0.5, 0, 0.3237], ["Ga", "4e", 0.5, 0.1343, 0.7286]], "relaxed_in": "r²SCAN", "starting_structure": "a calculated one from the Open Quantum Materials Database"}, "values": {"sites": {"Zr1": {"Vzz_1e21_V_per_m2": 6.22, "asymmetry": 0.1, "isotope": "91Zr", "quadrupole_coupling_size_MHz": 26.4, "highest_NQR_line_MHz": 7.92}, "Zr2": {"Vzz_1e21_V_per_m2": 6.44, "asymmetry": 0.19, "isotope": "91Zr", "quadrupole_coupling_size_MHz": 27.4, "highest_NQR_line_MHz": 8.17}, "Ir": {"Vzz_1e21_V_per_m2": 39.6, "asymmetry": 0.02, "Vzz_axis": "along a", "isotope": "191Ir", "quadrupole_coupling_size_MHz": 782, "highest_NQR_line_MHz": 391}, "Pd": {"Vzz_1e21_V_per_m2": 6.56, "asymmetry": 0.18, "isotope": "105Pd", "quadrupole_coupling_size_MHz": 105, "highest_NQR_line_MHz": 31.2}, "Zn": {"Vzz_1e21_V_per_m2": 2.84, "asymmetry": 0.57, "isotope": "67Zn", "quadrupole_coupling_size_MHz": 8.38, "highest_NQR_line_MHz": 2.38}, "Ga": {"Vzz_1e21_V_per_m2": 4.12, "asymmetry": 0.61, "isotope": "69Ga", "quadrupole_coupling_size_MHz": 17.0, "highest_NQR_line_MHz": 9.03}}}, "ground_state": {"method": "r²SCAN", "program": "our DFT code", "energy_above_hull_meV_per_atom": 0, "magnetic_order": "none"}, "notes_on_the_results": {"notes": ["By Löwdin's projections in our DFT code, Ir's d orbitals hold 8.04 electrons, and dxy + dx²−y² − (dxz + dyz)/2 − dz² is +0.04, with z along the axis of Vzz. These counts move charge from anions to cations, so they compare only between sites with like neighbours, and to about 0.03 electron. A positive imbalance makes Vzz more positive, but uneven p orbitals, which aren't counted, often outweigh it.", "The gradient at Pd is what is left of large parts that cancel. In our repeats of gradients over 0.3 × 10²¹ V/m² that passed our other checks, our DFT code's and VASP's sizes differed by over a quarter at 3 of 36 sites of Pd.", "The gradient at Ir is less sure than the known error says.", "At Zr1, Zr2, Pd, Zn and Ga, a coarser mesh of k-points may change the gradient by up to a quarter, or by 0.04 × 10²¹ V/m² where it is small."]}, "run_times": {"this_property": ["Our DFT code, r²SCAN single point with electric field gradients (9 atoms, 2,880 k-points): 4.4 min on 4 vCPUs (Intel Xeon).", "Our DFT code, r²SCAN single point with electric field gradients on a coarser k-mesh as a check (9 atoms, 1,200 k-points): 94 s on 4 vCPUs (Intel Xeon).", "Our DFT code, r²SCAN single point (9 atoms, 600 k-points): 78 s on 4 vCPUs (AMD EPYC).", "Together these used 29 vCPU-minutes."]}}